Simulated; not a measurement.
{"material": "amorphous Ta₀.₉La₀.₁O₂.₄ on GaN", "family": "amorphous insulators on GaN and silicon carbide", "design": {"channel": "GaN", "host": "Ta", "guest": "La", "share": 0.1, "nitrogen": 0}, "what": "one periodic stack of amorphous Ta₀.₉La₀.₁O₂.₄ and GaN(0001), with two interfaces", "formula": "Ga120La3Ta27H18N120O81", "method": "Quenched from the melt with the learned potential PET-MAD, and partly relaxed in r²SCAN with the channel's inner planes held. The barriers use this stack's line-up, HSE06 edges for the channel, and dielectric-dependent PBE0 edges for the vibrating glass. The channel is two mirrored halves, whose backs are capped with hydrogen and face each other across a gap.", "check_against_measurements": {"summary": "Barriers for holes were compared with 18 photoemission values from three groups, mostly of simple oxides on GaN. A change of insulator within one group's values was 0.63 eV off, against 1.03 eV for predicting no change, but among the metal oxides alone it was hardly better than predicting no change. Barriers for electrons failed the same check (1.6 eV off, no better than no change), and oxynitrides, the interface's own dipole and the other properties are unchecked.", "properties": {"barrier for holes": {"bar": "missed, with an error in a change of 0.63 eV, where 0.5 was allowed and predicting no change gives 1.03", "least_change_taken_as_resolved": "0.65 eV"}}, "failed": {"barrier for electrons": "an error in a change of 1.63 eV, against a bar of 0.50 and 1.60 for predicting no change"}}, "known_limit": "Against 12 measured cases on GaN and SiC, ten of this method's conduction edges were within about 0.8 eV, as often high as low. MgO's was about 3 eV too low, and that of an oxide of Al and Ti 1.5 eV too high. So a change in the barrier for electrons between insulators was no better than predicting none.", "caveats": ["By our own rule, a cell is partly crystallised if its cations' strongest Bragg peak is over half a perfect crystal's. Glassy ones have 0.15 to 0.4 of it, and some lie between.", "The hybrid's gaps of these glasses can miss those of real films by about 2 eV either way. Silica's is 9.9 eV against a measured 8.9 (Afanas'ev and Stesmans, 2000), and MgO's barriers on GaN are 2.3 eV for holes and 0.1 for electrons, against a measured 1.2 and 2.8 (Supardan and colleagues, 2019)."], "against_photoemission": "This very pair wasn't compared. In the check's Ta₂O₅ on GaN, the insulator's conduction edge over the channel's valence edge is 0.78 eV above one group's measured value, and the barrier for holes is 0.44 eV above one group's measured value. This design may miss by another amount.", "quench_ps": 13.8, "partly_crystallised": false, "strongest_bragg_peak_of_the_cations": 0.226, "barriers_ev": {"electrons": 1.445, "holes": 0.972}, "r2scan_gap_at_one_k_point_ev": 2.427, "largest_force_left_ev_angstrom": 0.143, "structure_from_learned_potential": {"lattice_angstrom": [[9.567, 5.524, 0.0], [-9.567, 5.524, 0.0], [0.0, 0.0, 46.085]], "sites_fractional": [["Ga", 0.9799, 0.4969, 0.6129], ["Ga", 0.1621, 0.8269, 0.6086], ["Ga", 0.9948, 0.9929, 0.6109], ["Ga", 0.1634, 0.3296, 0.609], ["Ga", 0.3281, 0.6618, 0.6104], ["Ga", 0.3279, 0.1607, 0.6083], ["Ga", 0.5089, 0.4939, 0.6084], ["Ga", 0.6587, 0.8271, 0.6085], ["Ga", 0.4935, 0.9932, 0.6093], ["Ga", 0.6562, 0.3246, 0.6087], ["Ga", 0.8308, 0.665, 0.6073], ["Ga", 0.8299, 0.1643, 0.6018], ["N", 0.1558, 0.6543, 0.5964], ["N", 0.3286, 0.9943, 0.5947], ["N", 0.1595, 0.1602, 0.5959], ["N", 0.336, 0.4964, 0.5974], ["N", 0.4943, 0.8286, 0.5952], ["N", 0.4917, 0.3219, 0.5931], ["N", 0.6653, 0.667, 0.5937], ["N", 0.8292, 0.996, 0.5954], ["N", 0.6605, 0.159, 0.5944], ["N", 0.821, 0.4935, 0.5939], ["N", 0.9991, 0.8318, 0.5946], ["N", 0.996, 0.3359, 0.5964], ["Ga", 0.1648, 0.6645, 0.5535], ["Ga", 0.3326, 0.9993, 0.5526], ["Ga", 0.1659, 0.1653, 0.553], ["Ga", 0.3347, 0.5003, 0.5535], ["Ga", 0.4991, 0.8328, 0.5528], ["Ga", 0.4991, 0.332, 0.5518], ["Ga", 0.6667, 0.6664, 0.552], ["Ga", 0.8332, 0.9977, 0.5521], ["Ga", 0.6641, 0.1659, 0.5517], ["Ga", 0.8322, 0.4992, 0.5524], ["Ga", 0.0004, 0.8333, 0.5525], ["Ga", 0.0012, 0.3364, 0.5525], ["N", 0.0, 0.5, 0.5386], ["N", 0.1667, 0.8333, 0.5386], ["N", 0.0, 0.0, 0.5386], ["N", 0.1667, 0.3333, 0.5386], ["N", 0.3333, 0.6667, 0.5386], ["N", 0.3333, 0.1667, 0.5386], ["N", 0.5, 0.5, 0.5386], ["N", 0.6667, 0.8333, 0.5386], ["N", 0.5, 0.0, 0.5386], ["N", 0.6667, 0.3333, 0.5386], ["N", 0.8333, 0.6667, 0.5386], ["N", 0.8333, 0.1667, 0.5386], ["Ga", 0.0, 0.5, 0.4961], ["Ga", 0.1667, 0.8333, 0.4961], ["Ga", 0.0, 0.0, 0.4961], ["Ga", 0.1667, 0.3333, 0.4961], ["Ga", 0.3333, 0.6667, 0.4961], ["Ga", 0.3333, 0.1667, 0.4961], ["Ga", 0.5, 0.5, 0.4961], ["Ga", 0.6667, 0.8333, 0.4961], ["Ga", 0.5, 0.0, 0.4961], ["Ga", 0.6667, 0.3333, 0.4961], ["Ga", 0.8333, 0.6667, 0.4961], ["Ga", 0.8333, 0.1667, 0.4961], ["N", 0.1667, 0.6667, 0.4822], ["N", 0.3333, 1.0, 0.4822], ["N", 0.1667, 0.1667, 0.4822], ["N", 0.3333, 0.5, 0.4822], ["N", 0.5, 0.8333, 0.4822], ["N", 0.5, 0.3333, 0.4822], ["N", 0.6667, 0.6667, 0.4822], ["N", 0.8333, 1.0, 0.4822], ["N", 0.6667, 0.1667, 0.4822], ["N", 0.8333, 0.5, 0.4822], ["N", 0.0, 0.8333, 0.4822], ["N", 1.0, 0.3333, 0.4822], ["Ga", 0.1667, 0.6667, 0.4398], ["Ga", 0.3333, 1.0, 0.4398], ["Ga", 0.1667, 0.1667, 0.4398], ["Ga", 0.3333, 0.5, 0.4398], ["Ga", 0.5, 0.8333, 0.4398], ["Ga", 0.5, 0.3333, 0.4398], ["Ga", 0.6667, 0.6667, 0.4398], ["Ga", 0.8333, 1.0, 0.4398], ["Ga", 0.6667, 0.1667, 0.4398], ["Ga", 0.8333, 0.5, 0.4398], ["Ga", 0.0, 0.8333, 0.4398], ["Ga", 1.0, 0.3333, 0.4398], ["N", 0.0, 0.5, 0.4259], ["N", 0.1667, 0.8333, 0.4259], ["N", 0.0, 0.0, 0.4259], ["N", 0.1667, 0.3333, 0.4259], ["N", 0.3333, 0.6667, 0.4259], ["N", 0.3333, 0.1667, 0.4259], ["N", 0.5, 0.5, 0.4259], ["N", 0.6667, 0.8333, 0.4259], ["N", 0.5, 0.0, 0.4259], ["N", 0.6667, 0.3333, 0.4259], ["N", 0.8333, 0.6667, 0.4259], ["N", 0.8333, 0.1667, 0.4259], ["Ga", 0.0, 0.5, 0.3834], ["Ga", 0.1667, 0.8333, 0.3834], ["Ga", 0.0, 0.0, 0.3834], ["Ga", 0.1667, 0.3333, 0.3834], ["Ga", 0.3333, 0.6667, 0.3834], ["Ga", 0.3333, 0.1667, 0.3834], ["Ga", 0.5, 0.5, 0.3834], ["Ga", 0.6667, 0.8333, 0.3834], ["Ga", 0.5, 0.0, 0.3834], ["Ga", 0.6667, 0.3333, 0.3834], ["Ga", 0.8333, 0.6667, 0.3834], ["Ga", 0.8333, 0.1667, 0.3834], ["N", 0.1667, 0.6667, 0.3695], ["N", 0.3333, 1.0, 0.3695], ["N", 0.1667, 0.1667, 0.3695], ["N", 0.3333, 0.5, 0.3695], ["N", 0.5, 0.8333, 0.3695], ["N", 0.5, 0.3333, 0.3695], ["N", 0.6667, 0.6667, 0.3695], ["N", 0.8333, 1.0, 0.3695], ["N", 0.6667, 0.1667, 0.3695], ["N", 0.8333, 0.5, 0.3695], ["N", 0.0, 0.8333, 0.3695], ["N", 1.0, 0.3333, 0.3695], ["H", 0.3333, 1.0, 0.3474], ["H", 0.1667, 0.1667, 0.3474], ["H", 0.3333, 0.5, 0.3474], ["H", 0.5, 0.8333, 0.3474], ["H", 0.6667, 0.6667, 0.3474], ["H", 0.6667, 0.1667, 0.3474], ["H", 0.8333, 0.5, 0.3474], ["H", 0.0, 0.8333, 0.3474], ["H", 1.0, 0.3333, 0.3474], ["Ga", 0.0022, 0.5056, 0.0015], ["Ga", 0.1687, 0.8375, 0.0011], ["Ga", 0.0023, 0.0039, 0.0015], ["Ga", 0.1683, 0.3379, 0.9977], ["Ga", 0.3351, 0.6735, 0.0], ["Ga", 0.335, 0.1702, 0.003], ["Ga", 0.5, 0.5038, 0.0006], ["Ga", 0.6683, 0.8389, 0.0009], ["Ga", 0.5021, 0.0037, 0.9994], ["Ga", 0.6693, 0.3371, 0.9997], ["Ga", 0.8345, 0.6697, 0.0005], ["Ga", 0.8367, 0.1761, 0.9985], ["N", 0.1681, 0.6713, 0.0146], ["N", 0.3371, 0.0041, 0.0149], ["N", 0.1694, 0.1737, 0.0142], ["N", 0.3327, 0.5041, 0.013], ["N", 0.5026, 0.8396, 0.0142], ["N", 0.5034, 0.3384, 0.0139], ["N", 0.6674, 0.6707, 0.0146], ["N", 0.836, 0.0081, 0.0129], ["N", 0.6677, 0.1699, 0.0134], ["N", 0.8318, 0.5022, 0.0143], ["N", 0.0004, 0.8354, 0.0145], ["N", 0.0045, 0.3383, 0.0137], ["Ga", 0.167, 0.6672, 0.0566], ["Ga", 0.3343, 0.0001, 0.0568], ["Ga", 0.167, 0.1683, 0.0565], ["Ga", 0.3327, 0.5002, 0.0557], ["Ga", 0.5003, 0.8343, 0.0563], ["Ga", 0.5015, 0.3346, 0.0565], ["Ga", 0.6669, 0.6671, 0.0564], ["Ga", 0.8335, 0.0015, 0.0559], ["Ga", 0.6669, 0.1669, 0.0559], ["Ga", 0.8327, 0.5001, 0.0565], ["Ga", 1.0, 0.8331, 0.0566], ["Ga", 0.0009, 0.3336, 0.0559], ["N", 0.0, 0.5, 0.0702], ["N", 0.1667, 0.8333, 0.0702], ["N", 0.0, 0.0, 0.0702], ["N", 0.1667, 0.3333, 0.0702], ["N", 0.3333, 0.6667, 0.0702], ["N", 0.3333, 0.1667, 0.0702], ["N", 0.5, 0.5, 0.0702], ["N", 0.6667, 0.8333, 0.0702], ["N", 0.5, 0.0, 0.0702], ["N", 0.6667, 0.3333, 0.0702], ["N", 0.8333, 0.6667, 0.0702], ["N", 0.8333, 0.1667, 0.0702], ["Ga", 0.0, 0.5, 0.1127], ["Ga", 0.1667, 0.8333, 0.1127], ["Ga", 0.0, 0.0, 0.1127], ["Ga", 0.1667, 0.3333, 0.1127], ["Ga", 0.3333, 0.6667, 0.1127], ["Ga", 0.3333, 0.1667, 0.1127], ["Ga", 0.5, 0.5, 0.1127], ["Ga", 0.6667, 0.8333, 0.1127], ["Ga", 0.5, 0.0, 0.1127], ["Ga", 0.6667, 0.3333, 0.1127], ["Ga", 0.8333, 0.6667, 0.1127], ["Ga", 0.8333, 0.1667, 0.1127], ["N", 0.1667, 0.6667, 0.1266], ["N", 0.3333, 1.0, 0.1266], ["N", 0.1667, 0.1667, 0.1266], ["N", 0.3333, 0.5, 0.1266], ["N", 0.5, 0.8333, 0.1266], ["N", 0.5, 0.3333, 0.1266], ["N", 0.6667, 0.6667, 0.1266], ["N", 0.8333, 1.0, 0.1266], ["N", 0.6667, 0.1667, 0.1266], ["N", 0.8333, 0.5, 0.1266], ["N", 0.0, 0.8333, 0.1266], ["N", 1.0, 0.3333, 0.1266], ["Ga", 0.1667, 0.6667, 0.1691], ["Ga", 0.3333, 1.0, 0.1691], ["Ga", 0.1667, 0.1667, 0.1691], ["Ga", 0.3333, 0.5, 0.1691], ["Ga", 0.5, 0.8333, 0.1691], ["Ga", 0.5, 0.3333, 0.1691], ["Ga", 0.6667, 0.6667, 0.1691], ["Ga", 0.8333, 1.0, 0.1691], ["Ga", 0.6667, 0.1667, 0.1691], ["Ga", 0.8333, 0.5, 0.1691], ["Ga", 0.0, 0.8333, 0.1691], ["Ga", 1.0, 0.3333, 0.1691], ["N", 0.0, 0.5, 0.183], ["N", 0.1667, 0.8333, 0.183], ["N", 0.0, 0.0, 0.183], ["N", 0.1667, 0.3333, 0.183], ["N", 0.3333, 0.6667, 0.183], ["N", 0.3333, 0.1667, 0.183], ["N", 0.5, 0.5, 0.183], ["N", 0.6667, 0.8333, 0.183], ["N", 0.5, 0.0, 0.183], ["N", 0.6667, 0.3333, 0.183], ["N", 0.8333, 0.6667, 0.183], ["N", 0.8333, 0.1667, 0.183], ["Ga", 0.0, 0.5, 0.2254], ["Ga", 0.1667, 0.8333, 0.2254], ["Ga", 0.0, 0.0, 0.2254], ["Ga", 0.1667, 0.3333, 0.2254], ["Ga", 0.3333, 0.6667, 0.2254], ["Ga", 0.3333, 0.1667, 0.2254], ["Ga", 0.5, 0.5, 0.2254], ["Ga", 0.6667, 0.8333, 0.2254], ["Ga", 0.5, 0.0, 0.2254], ["Ga", 0.6667, 0.3333, 0.2254], ["Ga", 0.8333, 0.6667, 0.2254], ["Ga", 0.8333, 0.1667, 0.2254], ["N", 0.1667, 0.6667, 0.2393], ["N", 0.3333, 1.0, 0.2393], ["N", 0.1667, 0.1667, 0.2393], ["N", 0.3333, 0.5, 0.2393], ["N", 0.5, 0.8333, 0.2393], ["N", 0.5, 0.3333, 0.2393], ["N", 0.6667, 0.6667, 0.2393], ["N", 0.8333, 1.0, 0.2393], ["N", 0.6667, 0.1667, 0.2393], ["N", 0.8333, 0.5, 0.2393], ["N", 0.0, 0.8333, 0.2393], ["N", 1.0, 0.3333, 0.2393], ["H", 0.3333, 1.0, 0.2614], ["H", 0.1667, 0.1667, 0.2614], ["H", 0.3333, 0.5, 0.2614], ["H", 0.5, 0.8333, 0.2614], ["H", 0.6667, 0.6667, 0.2614], ["H", 0.6667, 0.1667, 0.2614], ["H", 0.8333, 0.5, 0.2614], ["H", 0.0, 0.8333, 0.2614], ["H", 1.0, 0.3333, 0.2614], ["Ta", 0.6085, 0.0466, 0.8341], ["O", 0.6479, 0.2756, 0.6483], ["O", 0.9164, 0.7519, 0.7997], ["O", 0.3507, 0.1674, 0.6485], ["O", 0.3239, 0.4421, 0.7631], ["Ta", 0.643, 0.3259, 0.7325], ["Ta", 0.3533, 0.8342, 0.9321], ["O", 0.8175, 0.6718, 0.9605], ["O", 0.6513, 0.6752, 0.9045], ["O", 0.4189, 0.9747, 0.8179], ["O", 0.5005, 0.0184, 0.958], ["O", 0.1638, 0.6747, 0.7004], ["Ta", 0.0205, 0.7056, 0.8932], ["O", 0.4217, 0.4997, 0.8417], ["O", 0.041, 0.1375, 0.7048], ["O", 0.0011, 0.6666, 0.7466], ["Ta", 0.1294, 0.315, 0.6878], ["O", 0.2036, 0.0105, 0.7812], ["O", 0.5843, 0.1385, 0.7161], ["O", 0.758, 0.0561, 0.7339], ["O", 0.7516, 0.0411, 0.8596], ["O", 0.2021, 0.3064, 0.8132], ["O", 0.1355, 0.3072, 0.648], ["O", 0.172, 0.3396, 0.9573], ["O", 0.5692, 0.4327, 0.744], ["Ta", 0.4725, 0.1468, 0.6722], ["O", 0.5978, 0.4773, 0.6411], ["O", 0.343, 0.7148, 0.9617], ["O", 0.0374, 0.0132, 0.9626], ["O", 0.674, 0.1365, 0.7967], ["O", 0.5595, 0.3296, 0.6928], ["Ta", 0.4895, 0.1762, 0.9384], ["Ta", 0.9174, 0.0292, 0.737], ["Ta", 0.736, 0.4833, 0.6666], ["O", 0.9003, 0.4849, 0.6495], ["Ta", 0.8718, 0.2111, 0.8794], ["O", 0.8487, 0.6812, 0.6477], ["Ta", 0.5817, 0.2774, 0.8662], ["O", 0.0227, 0.8566, 0.9128], ["O", 0.9795, 0.5154, 0.9627], ["La", 0.533, 0.7158, 0.8686], ["O", 0.7927, 0.3601, 0.7586], ["La", 0.5098, 0.591, 0.7252], ["O", 0.203, 0.1606, 0.916], ["O", 0.0133, 0.3854, 0.697], ["La", 0.4653, 0.3957, 0.7968], ["O", 0.1943, 0.8738, 0.9621], ["O", 0.5113, 0.517, 0.9605], ["Ta", 0.2306, 0.4361, 0.8456], ["Ta", 0.3022, 0.8099, 0.6734], ["Ta", 0.8034, 0.3381, 0.8002], ["O", 0.8899, 0.5361, 0.9087], ["Ta", 0.1546, 0.993, 0.9372], ["O", 0.1841, 0.777, 0.7936], ["Ta", 0.1366, 0.2888, 0.9182], ["O", 0.0988, 0.4823, 0.7506], ["O", 0.3399, 0.9862, 0.6932], ["O", 0.999, 0.9129, 0.744], ["O", 0.3337, 0.6892, 0.6497], ["Ta", 0.7999, 0.8081, 0.6698], ["O", 0.2728, 0.6244, 0.8548], ["Ta", 0.5589, 0.9565, 0.7301], ["O", 0.3532, 0.1758, 0.962], ["Ta", 0.1497, 0.6601, 0.826], ["O", 0.4777, 0.9919, 0.6497], ["Ta", 0.3783, 0.0263, 0.7826], ["O", 0.5107, 0.2794, 0.9045], ["O", 0.5746, 0.8593, 0.8225], ["O", 0.6908, 0.4748, 0.8603], ["O", 0.9055, 0.7236, 0.8631], ["O", 0.7038, 0.6203, 0.6909], ["O", 0.6886, 0.7041, 0.8276], ["O", 0.4593, 0.2498, 0.8376], ["O", 0.0215, 0.3289, 0.8557], ["O", 0.9572, 0.3217, 0.7973], ["O", 0.3401, 0.0081, 0.9186], ["O", 0.1797, 0.721, 0.9136], ["O", 0.7453, 0.2505, 0.9017], ["O", 0.6631, 0.3195, 0.9575], ["O", 0.0433, 0.1939, 0.759], ["O", 0.9516, 0.9558, 0.6496], ["O", 0.8051, 0.8845, 0.7065], ["O", 0.6019, 0.6303, 0.775], ["Ta", 0.8689, 0.3766, 0.9364], ["O", 0.4805, 0.8313, 0.7005], ["O", 0.8459, 0.227, 0.9602], ["Ta", 0.1433, 0.3683, 0.778], ["O", 0.8241, 0.9381, 0.7768], ["O", 0.9594, 0.1359, 0.9021], ["O", 0.6669, 0.8273, 0.961], ["O", 0.4996, 0.2067, 0.7692], ["O", 0.5254, 0.0754, 0.8667], ["Ta", 0.6577, 0.8021, 0.7912], ["Ta", 0.0468, 0.8185, 0.7714], ["O", 0.6578, 0.8071, 0.6486], ["O", 0.1797, 0.8217, 0.648], ["O", 0.9538, 0.5412, 0.8237], ["Ta", 0.0164, 0.5327, 0.7218], ["O", 0.4694, 0.8221, 0.9062], ["O", 0.305, 0.4325, 0.701], ["O", 0.3959, 0.9304, 0.7517], ["O", 0.7119, 0.4561, 0.8044], ["O", 0.5551, 0.8225, 0.7586], ["O", 0.2511, 0.4048, 0.8885], ["Ta", 0.6635, 0.673, 0.944], ["O", 0.7392, 0.2653, 0.8428], ["Ta", 0.7973, 0.617, 0.8322], ["O", 0.1957, 0.526, 0.8083], ["O", 0.8146, 0.4574, 0.7076], ["O", 0.0096, 0.3726, 0.9133], ["O", 0.1403, 0.7552, 0.8585]]}, "structure_after_r2scan": {"lattice_angstrom": [[9.567, 5.524, 0.0], [-9.567, 5.524, 0.0], [0.0, 0.0, 46.085]], "sites_fractional": [["Ga", 0.9821, 0.4977, 0.6126], ["Ga", 0.1633, 0.8279, 0.609], ["Ga", 0.9962, 0.994, 0.6106], ["Ga", 0.164, 0.3304, 0.6089], ["Ga", 0.3293, 0.6633, 0.6108], ["Ga", 0.3293, 0.1613, 0.6086], ["Ga", 0.5096, 0.4945, 0.6085], ["Ga", 0.6603, 0.8283, 0.6086], ["Ga", 0.495, 0.9946, 0.6097], ["Ga", 0.6573, 0.3266, 0.609], ["Ga", 0.8318, 0.6654, 0.6072], ["Ga", 0.8307, 0.1654, 0.6024], ["N", 0.1577, 0.656, 0.5964], ["N", 0.33, 0.9951, 0.5949], ["N", 0.1613, 0.1615, 0.5959], ["N", 0.3369, 0.4976, 0.5975], ["N", 0.4955, 0.8298, 0.5953], ["N", 0.4923, 0.3225, 0.5931], ["N", 0.6664, 0.668, 0.5938], ["N", 0.8302, 0.9972, 0.5953], ["N", 0.6614, 0.1603, 0.5945], ["N", 0.8224, 0.4944, 0.5938], ["N", 0.0005, 0.8324, 0.5945], ["N", 0.9969, 0.3363, 0.5961], ["Ga", 0.165, 0.6649, 0.5537], ["Ga", 0.3328, 0.9995, 0.5528], ["Ga", 0.1662, 0.1654, 0.5531], ["Ga", 0.3349, 0.5006, 0.5537], ["Ga", 0.4992, 0.833, 0.553], ["Ga", 0.4992, 0.3319, 0.5519], ["Ga", 0.6669, 0.6667, 0.5521], ["Ga", 0.8332, 0.998, 0.5522], ["Ga", 0.6641, 0.1659, 0.552], ["Ga", 0.8323, 0.4993, 0.5524], ["Ga", 0.0007, 0.8334, 0.5526], ["Ga", 0.0011, 0.3364, 0.5526], ["N", 0.0, 0.5, 0.5386], ["N", 0.1667, 0.8333, 0.5386], ["N", 0.0, 0.0, 0.5386], ["N", 0.1667, 0.3333, 0.5386], ["N", 0.3333, 0.6667, 0.5386], ["N", 0.3333, 0.1667, 0.5386], ["N", 0.5, 0.5, 0.5386], ["N", 0.6667, 0.8333, 0.5386], ["N", 0.5, 0.0, 0.5386], ["N", 0.6667, 0.3333, 0.5386], ["N", 0.8333, 0.6667, 0.5386], ["N", 0.8333, 0.1667, 0.5386], ["Ga", 0.0, 0.5, 0.4961], ["Ga", 0.1667, 0.8333, 0.4961], ["Ga", 0.0, 0.0, 0.4961], ["Ga", 0.1667, 0.3333, 0.4961], ["Ga", 0.3333, 0.6667, 0.4961], ["Ga", 0.3333, 0.1667, 0.4961], ["Ga", 0.5, 0.5, 0.4961], ["Ga", 0.6667, 0.8333, 0.4961], ["Ga", 0.5, 0.0, 0.4961], ["Ga", 0.6667, 0.3333, 0.4961], ["Ga", 0.8333, 0.6667, 0.4961], ["Ga", 0.8333, 0.1667, 0.4961], ["N", 0.1667, 0.6667, 0.4822], ["N", 0.3333, 1.0, 0.4822], ["N", 0.1667, 0.1667, 0.4822], ["N", 0.3333, 0.5, 0.4822], ["N", 0.5, 0.8333, 0.4822], ["N", 0.5, 0.3333, 0.4822], ["N", 0.6667, 0.6667, 0.4822], ["N", 0.8333, 1.0, 0.4822], ["N", 0.6667, 0.1667, 0.4822], ["N", 0.8333, 0.5, 0.4822], ["N", 0.0, 0.8333, 0.4822], ["N", 1.0, 0.3333, 0.4822], ["Ga", 0.1667, 0.6667, 0.4398], ["Ga", 0.3333, 1.0, 0.4398], ["Ga", 0.1667, 0.1667, 0.4398], ["Ga", 0.3333, 0.5, 0.4398], ["Ga", 0.5, 0.8333, 0.4398], ["Ga", 0.5, 0.3333, 0.4398], ["Ga", 0.6667, 0.6667, 0.4398], ["Ga", 0.8333, 1.0, 0.4398], ["Ga", 0.6667, 0.1667, 0.4398], ["Ga", 0.8333, 0.5, 0.4398], ["Ga", 0.0, 0.8333, 0.4398], ["Ga", 1.0, 0.3333, 0.4398], ["N", 0.0, 0.5, 0.4259], ["N", 0.1667, 0.8333, 0.4259], ["N", 0.0, 0.0, 0.4259], ["N", 0.1667, 0.3333, 0.4259], ["N", 0.3333, 0.6667, 0.4259], ["N", 0.3333, 0.1667, 0.4259], ["N", 0.5, 0.5, 0.4259], ["N", 0.6667, 0.8333, 0.4259], ["N", 0.5, 0.0, 0.4259], ["N", 0.6667, 0.3333, 0.4259], ["N", 0.8333, 0.6667, 0.4259], ["N", 0.8333, 0.1667, 0.4259], ["Ga", 0.0, 0.5, 0.3834], ["Ga", 0.1667, 0.8333, 0.3834], ["Ga", 0.0, 0.0, 0.3834], ["Ga", 0.1667, 0.3333, 0.3834], ["Ga", 0.3333, 0.6667, 0.3834], ["Ga", 0.3333, 0.1667, 0.3834], ["Ga", 0.5, 0.5, 0.3834], ["Ga", 0.6667, 0.8333, 0.3834], ["Ga", 0.5, 0.0, 0.3834], ["Ga", 0.6667, 0.3333, 0.3834], ["Ga", 0.8333, 0.6667, 0.3834], ["Ga", 0.8333, 0.1667, 0.3834], ["N", 0.1667, 0.6667, 0.3695], ["N", 0.3333, 1.0, 0.3695], ["N", 0.1667, 0.1667, 0.3695], ["N", 0.3333, 0.5, 0.3695], ["N", 0.5, 0.8333, 0.3695], ["N", 0.5, 0.3333, 0.3695], ["N", 0.6667, 0.6667, 0.3695], ["N", 0.8333, 1.0, 0.3695], ["N", 0.6667, 0.1667, 0.3695], ["N", 0.8333, 0.5, 0.3695], ["N", 0.0, 0.8333, 0.3695], ["N", 1.0, 0.3333, 0.3695], ["H", 0.3333, 1.0, 0.3474], ["H", 0.1667, 0.1667, 0.3474], ["H", 0.3333, 0.5, 0.3474], ["H", 0.5, 0.8333, 0.3474], ["H", 0.6667, 0.6667, 0.3474], ["H", 0.6667, 0.1667, 0.3474], ["H", 0.8333, 0.5, 0.3474], ["H", 0.0, 0.8333, 0.3474], ["H", 1.0, 0.3333, 0.3474], ["Ga", 0.004, 0.5048, 0.0015], ["Ga", 0.1713, 0.8371, 0.0009], ["Ga", 0.0054, 0.0033, 0.001], ["Ga", 0.1706, 0.337, 0.9975], ["Ga", 0.337, 0.6724, 0.0001], ["Ga", 0.3384, 0.1701, 0.0018], ["Ga", 0.5022, 0.5038, 0.0002], ["Ga", 0.6705, 0.8388, 0.0007], ["Ga", 0.5043, 0.0033, 0.9988], ["Ga", 0.671, 0.336, 0.999], ["Ga", 0.837, 0.6693, 0.0003], ["Ga", 0.8391, 0.1749, 0.9988], ["N", 0.1702, 0.6709, 0.0145], ["N", 0.3397, 0.0044, 0.0145], ["N", 0.1727, 0.173, 0.0137], ["N", 0.3349, 0.5035, 0.0129], ["N", 0.5047, 0.8395, 0.014], ["N", 0.5056, 0.3381, 0.0134], ["N", 0.6698, 0.6707, 0.0145], ["N", 0.8391, 0.0073, 0.0129], ["N", 0.6696, 0.1695, 0.0132], ["N", 0.8333, 0.5012, 0.0141], ["N", 0.0031, 0.835, 0.0143], ["N", 0.007, 0.3379, 0.0137], ["Ga", 0.1672, 0.6673, 0.0565], ["Ga", 0.3347, 0.0004, 0.0565], ["Ga", 0.1676, 0.1683, 0.0562], ["Ga", 0.3329, 0.5001, 0.0557], ["Ga", 0.5006, 0.8345, 0.0562], ["Ga", 0.5015, 0.3344, 0.0561], ["Ga", 0.6671, 0.6671, 0.0563], ["Ga", 0.834, 0.0014, 0.0559], ["Ga", 0.6668, 0.1668, 0.0557], ["Ga", 0.8327, 0.4999, 0.0563], ["Ga", 0.0002, 0.8331, 0.0564], ["Ga", 0.0013, 0.3336, 0.0559], ["N", 0.0, 0.5, 0.0702], ["N", 0.1667, 0.8333, 0.0702], ["N", 0.0, 0.0, 0.0702], ["N", 0.1667, 0.3333, 0.0702], ["N", 0.3333, 0.6667, 0.0702], ["N", 0.3333, 0.1667, 0.0702], ["N", 0.5, 0.5, 0.0702], ["N", 0.6667, 0.8333, 0.0702], ["N", 0.5, 0.0, 0.0702], ["N", 0.6667, 0.3333, 0.0702], ["N", 0.8333, 0.6667, 0.0702], ["N", 0.8333, 0.1667, 0.0702], ["Ga", 0.0, 0.5, 0.1127], ["Ga", 0.1667, 0.8333, 0.1127], ["Ga", 0.0, 0.0, 0.1127], ["Ga", 0.1667, 0.3333, 0.1127], ["Ga", 0.3333, 0.6667, 0.1127], ["Ga", 0.3333, 0.1667, 0.1127], ["Ga", 0.5, 0.5, 0.1127], ["Ga", 0.6667, 0.8333, 0.1127], ["Ga", 0.5, 0.0, 0.1127], ["Ga", 0.6667, 0.3333, 0.1127], ["Ga", 0.8333, 0.6667, 0.1127], ["Ga", 0.8333, 0.1667, 0.1127], ["N", 0.1667, 0.6667, 0.1266], ["N", 0.3333, 1.0, 0.1266], ["N", 0.1667, 0.1667, 0.1266], ["N", 0.3333, 0.5, 0.1266], ["N", 0.5, 0.8333, 0.1266], ["N", 0.5, 0.3333, 0.1266], ["N", 0.6667, 0.6667, 0.1266], ["N", 0.8333, 1.0, 0.1266], ["N", 0.6667, 0.1667, 0.1266], ["N", 0.8333, 0.5, 0.1266], ["N", 0.0, 0.8333, 0.1266], ["N", 1.0, 0.3333, 0.1266], ["Ga", 0.1667, 0.6667, 0.1691], ["Ga", 0.3333, 1.0, 0.1691], ["Ga", 0.1667, 0.1667, 0.1691], ["Ga", 0.3333, 0.5, 0.1691], ["Ga", 0.5, 0.8333, 0.1691], ["Ga", 0.5, 0.3333, 0.1691], ["Ga", 0.6667, 0.6667, 0.1691], ["Ga", 0.8333, 1.0, 0.1691], ["Ga", 0.6667, 0.1667, 0.1691], ["Ga", 0.8333, 0.5, 0.1691], ["Ga", 0.0, 0.8333, 0.1691], ["Ga", 1.0, 0.3333, 0.1691], ["N", 0.0, 0.5, 0.183], ["N", 0.1667, 0.8333, 0.183], ["N", 0.0, 0.0, 0.183], ["N", 0.1667, 0.3333, 0.183], ["N", 0.3333, 0.6667, 0.183], ["N", 0.3333, 0.1667, 0.183], ["N", 0.5, 0.5, 0.183], ["N", 0.6667, 0.8333, 0.183], ["N", 0.5, 0.0, 0.183], ["N", 0.6667, 0.3333, 0.183], ["N", 0.8333, 0.6667, 0.183], ["N", 0.8333, 0.1667, 0.183], ["Ga", 0.0, 0.5, 0.2254], ["Ga", 0.1667, 0.8333, 0.2254], ["Ga", 0.0, 0.0, 0.2254], ["Ga", 0.1667, 0.3333, 0.2254], ["Ga", 0.3333, 0.6667, 0.2254], ["Ga", 0.3333, 0.1667, 0.2254], ["Ga", 0.5, 0.5, 0.2254], ["Ga", 0.6667, 0.8333, 0.2254], ["Ga", 0.5, 0.0, 0.2254], ["Ga", 0.6667, 0.3333, 0.2254], ["Ga", 0.8333, 0.6667, 0.2254], ["Ga", 0.8333, 0.1667, 0.2254], ["N", 0.1667, 0.6667, 0.2393], ["N", 0.3333, 1.0, 0.2393], ["N", 0.1667, 0.1667, 0.2393], ["N", 0.3333, 0.5, 0.2393], ["N", 0.5, 0.8333, 0.2393], ["N", 0.5, 0.3333, 0.2393], ["N", 0.6667, 0.6667, 0.2393], ["N", 0.8333, 1.0, 0.2393], ["N", 0.6667, 0.1667, 0.2393], ["N", 0.8333, 0.5, 0.2393], ["N", 0.0, 0.8333, 0.2393], ["N", 1.0, 0.3333, 0.2393], ["H", 0.3333, 1.0, 0.2614], ["H", 0.1667, 0.1667, 0.2614], ["H", 0.3333, 0.5, 0.2614], ["H", 0.5, 0.8333, 0.2614], ["H", 0.6667, 0.6667, 0.2614], ["H", 0.6667, 0.1667, 0.2614], ["H", 0.8333, 0.5, 0.2614], ["H", 0.0, 0.8333, 0.2614], ["H", 1.0, 0.3333, 0.2614], ["Ta", 0.612, 0.0444, 0.8347], ["O", 0.6526, 0.2768, 0.6484], ["O", 0.931, 0.7618, 0.8001], ["O", 0.3561, 0.17, 0.6485], ["O", 0.3246, 0.4458, 0.7616], ["Ta", 0.6455, 0.3355, 0.7327], ["Ta", 0.3552, 0.8272, 0.932], ["O", 0.8221, 0.6707, 0.9603], ["O", 0.6563, 0.6742, 0.9046], ["O", 0.421, 0.9524, 0.8191], ["O", 0.5034, 0.0136, 0.9572], ["O", 0.1661, 0.6773, 0.7004], ["Ta", 0.02, 0.6954, 0.8937], ["O", 0.424, 0.4909, 0.8415], ["O", 0.0412, 0.1377, 0.7032], ["O", 0.0135, 0.6814, 0.7461], ["Ta", 0.1314, 0.3181, 0.6876], ["O", 0.2282, 0.0151, 0.7853], ["O", 0.592, 0.1477, 0.715], ["O", 0.7605, 0.0557, 0.7332], ["O", 0.7573, 0.0427, 0.8596], ["O", 0.2051, 0.304, 0.8118], ["O", 0.1332, 0.31, 0.6477], ["O", 0.1773, 0.3334, 0.9573], ["O", 0.5867, 0.4582, 0.7411], ["Ta", 0.4773, 0.1491, 0.6727], ["O", 0.604, 0.4776, 0.64], ["O", 0.3463, 0.7083, 0.9615], ["O", 0.0431, 0.0086, 0.9622], ["O", 0.6521, 0.1427, 0.797], ["O", 0.5641, 0.3341, 0.6924], ["Ta", 0.496, 0.1713, 0.9363], ["Ta", 0.9234, 0.0291, 0.7362], ["Ta", 0.7404, 0.485, 0.6665], ["O", 0.903, 0.486, 0.649], ["Ta", 0.8785, 0.2085, 0.8804], ["O", 0.8545, 0.6838, 0.6475], ["Ta", 0.5761, 0.2723, 0.8621], ["O", 0.0251, 0.8501, 0.9126], ["O", 0.9813, 0.5089, 0.9626], ["La", 0.5359, 0.7081, 0.8683], ["O", 0.8026, 0.3702, 0.7578], ["La", 0.5095, 0.6027, 0.7239], ["O", 0.2099, 0.1551, 0.9154], ["O", 0.0197, 0.3922, 0.6976], ["La", 0.4712, 0.4083, 0.7945], ["O", 0.1996, 0.8693, 0.9618], ["O", 0.5157, 0.5173, 0.9603], ["Ta", 0.2321, 0.4293, 0.8452], ["Ta", 0.3043, 0.8126, 0.674], ["Ta", 0.8072, 0.3443, 0.7995], ["O", 0.8892, 0.5238, 0.9083], ["Ta", 0.1592, 0.9874, 0.9366], ["O", 0.1825, 0.7622, 0.7936], ["Ta", 0.1422, 0.2825, 0.9181], ["O", 0.1003, 0.4876, 0.7515], ["O", 0.3432, 0.9889, 0.6937], ["O", 0.0227, 0.9324, 0.7458], ["O", 0.3363, 0.6921, 0.65], ["Ta", 0.805, 0.8098, 0.6694], ["O", 0.2802, 0.6197, 0.854], ["Ta", 0.5623, 0.9673, 0.7311], ["O", 0.3625, 0.1719, 0.9607], ["Ta", 0.151, 0.6533, 0.8261], ["O", 0.4825, 0.9948, 0.6501], ["Ta", 0.414, 0.0629, 0.7887], ["O", 0.511, 0.2697, 0.9014], ["O", 0.5876, 0.8615, 0.8231], ["O", 0.6734, 0.466, 0.8561], ["O", 0.8999, 0.7071, 0.8637], ["O", 0.7023, 0.6221, 0.6892], ["O", 0.6947, 0.7055, 0.8264], ["O", 0.465, 0.2211, 0.8284], ["O", 0.0242, 0.3273, 0.8556], ["O", 0.9502, 0.311, 0.796], ["O", 0.3431, 0.0013, 0.9177], ["O", 0.1798, 0.7129, 0.9141], ["O", 0.7477, 0.2385, 0.903], ["O", 0.6656, 0.3152, 0.9569], ["O", 0.0472, 0.1998, 0.7569], ["O", 0.9556, 0.9583, 0.6492], ["O", 0.8141, 0.8808, 0.7071], ["O", 0.6011, 0.6362, 0.7741], ["Ta", 0.8706, 0.3684, 0.9367], ["O", 0.4771, 0.8351, 0.7023], ["O", 0.8484, 0.2187, 0.9602], ["Ta", 0.1442, 0.3683, 0.7772], ["O", 0.8294, 0.9416, 0.7757], ["O", 0.9669, 0.1293, 0.9015], ["O", 0.6716, 0.8278, 0.9608], ["O", 0.5127, 0.2343, 0.7663], ["O", 0.5278, 0.0735, 0.8668], ["Ta", 0.6627, 0.8083, 0.7904], ["Ta", 0.0674, 0.8304, 0.7726], ["O", 0.6623, 0.8099, 0.6486], ["O", 0.1833, 0.8262, 0.6483], ["O", 0.9519, 0.5332, 0.8228], ["Ta", 0.0176, 0.5376, 0.7225], ["O", 0.47, 0.8145, 0.9058], ["O", 0.3093, 0.4341, 0.6998], ["O", 0.4219, 0.9644, 0.7566], ["O", 0.7187, 0.4657, 0.8017], ["O", 0.5585, 0.8316, 0.7593], ["O", 0.2547, 0.3975, 0.8881], ["Ta", 0.6684, 0.6735, 0.9441], ["O", 0.7399, 0.2666, 0.8429], ["Ta", 0.8037, 0.6206, 0.8302], ["O", 0.1924, 0.5169, 0.8086], ["O", 0.8211, 0.4665, 0.7071], ["O", 0.0133, 0.365, 0.9136], ["O", 0.1374, 0.7432, 0.8591]]}, "definitions": "The barrier for holes is the channel's valence edge less the insulator's, and that for electrons is the insulator's conduction edge less the channel's. By our own rule, the glass's valence edge passes over one filled level for every 20 anions, which in oxides usually puts it 0.2 to 0.7 eV under the highest, and with nitrogen can put it further. Its conduction edge passes over up to as many empty levels that are spread over fewer than ten atoms.", "run_times": ["r²SCAN and HSE06 on the channel's crystal (4 atoms): 11 s on 16 vCPUs (Intel Xeon).", "melt, quench and vibrations of the glass with PET-MAD, 6 runs (102 atoms): 1,970 to 2,643 s each on 4 vCPUs (AMD EPYC).", "r²SCAN relaxation of the glass in the DFT code, 6 runs (102 atoms): 142 to 890 s each on 16 vCPUs (AMD EPYC, Intel Xeon).", "levels of the glass in the DFT code, once with HSE06 and twice with dielectric-dependent PBE0, 6 runs (102 atoms): 246 to 553 s each on 16 vCPUs (AMD EPYC).", "melt and quench of the insulator on the channel with PET-MAD, 10 runs (279 atoms): 1,236 to 3,667 s each on 16 vCPUs (AMD EPYC).", "r²SCAN relaxation of the stack in the DFT code, 10 runs (369 atoms): 382 to 1,884 s each on 16 vCPUs (AMD EPYC, Intel Xeon)."]}